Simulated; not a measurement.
{"formula": "CaLa2Se4", "space_group": "P2/m", "property": "relaxed structure and formation energy", "method": {"name": "r²SCAN+rVV10", "program": "dft"}, "notes": ["A learned potential took the relaxation's first steps, and DFT finished it. No distortion of lower symmetry was looked for, except any that an order of spins or orbitals brings, so the crystal may be unstable against one.", "The hull is built from a list of measured and predicted phases of these elements, in the same method. Most of those were relaxed by a learned potential and then loosely by DFT, which in a few left the potential's cell as it was.", "A label such as La1 counts that element's sites, in the structure's order.", "The formation energy is relative to fcc Ca, double hcp La and trigonal Se.", "The gap in r²SCAN+rVV10 is typically 20 to 30% too narrow, by our tests."], "structure": {"cell": {"a": 7.447, "b": 4.351, "c": 7.155, "beta": 108.93}, "sites": [["Ca", "1a", 0, 0, 0], ["La", "1f", 0, 0.5, 0.5], ["La", "1g", 0.5, 0, 0.5], ["Se", "2m", 0.24, 0, 0.7409], ["Se", "2n", 0.2513, 0.5, 0.2452]], "relaxed_in": "r²SCAN+rVV10", "before_relaxation": {"source": "a guess, made by putting other elements into a structure that a learned potential had relaxed, and scaling its cell", "space_group": "P2/m", "cell": {"a": 7.228, "b": 4.243, "c": 7.479, "beta": 107.68}, "sites": [["Ca", "1a", 0, 0, 0], ["La", "1f", 0, 0.5, 0.5], ["La", "1g", 0.5, 0, 0.5], ["Se", "2m", 0.2398, 0, 0.7275], ["Se", "2n", 0.2616, 0.5, 0.2625]]}}, "values": {"formation_energy_eV_per_atom": -2.225, "energy_above_hull_meV_per_atom": 125, "cohesive_energy_eV_per_atom": 5.29, "band_gap_eV": 1.61, "gap_is_direct": false, "least_direct_gap_eV": 1.65, "density_g_per_cm3": 4.8, "volume_Å3_per_atom": 31.33, "magnetic_order": "none", "dimensions_of_bonding": 3, "is_polar": false, "nearest_neighbours_Å": {"Ca–Se": 2.96, "La–Se": 2.98}, "neighbours": {"Ca": "6 Se (2 at 2.96 and 4 at 3.03 Å) [CaSe₆ octahedron]", "La1": "6 Se (4 at 2.98 and 2 at 3.01 Å) [LaSe₆ octahedron, angles 86 to 94°]", "La2": "6 Se (2 at 2.98 and 4 at 3.05 Å) [LaSe₆ octahedron]", "Se1": "1 Ca at 2.96 Å and 3 La at 2.98 Å", "Se2": "3 La (1 at 3.01 and 2 at 3.05 Å) and 2 Ca at 3.03 Å"}, "lowest_mixture_of_other_formulas": [{"formula": "La2Se3", "space_group": "Pnma", "share_of_atoms": 0.714, "formation_energy_eV_per_atom": -2.356, "structure_is_by_analogy": true}, {"formula": "CaSe", "space_group": "Fm-3m", "share_of_atoms": 0.286, "formation_energy_eV_per_atom": -2.337, "structure_is_from": "the Materials Project"}], "energy_above_that_mixture_meV_per_atom": 125}, "notes_on_the_results": {"notes": ["Through its 6 Se, Ca shares edges with 2 Ca and 6 La, and corners with 6 La. Through its 6 Se, La1 shares edges with 4 Ca and 6 La. Through its 6 Se, La2 shares edges with 2 Ca and 6 La, and corners with 6 Ca.", "Another structure of this formula, one built by analogy with a form of SrLa₂Se₄, in space group I-42d, lies 119 meV per atom below the crystal. That structure has a formation energy of −2.345 eV per atom and 26.1 Å³ per atom, and is listed with 14 atoms in its primitive cell. On its own mesh of k-points, that structure's gap is 2.2 eV in r²SCAN+rVV10.", "The relaxed crystal is itself among the listed phases, one built by analogy.", "No moments survive from a start with parallel spins.", "The band gap is indirect, from a point near k = (0, 0.13, 0) to Γ. At their nearest, the two edges' k-points lie 0.18 Å⁻¹ apart. The least direct gap lies at Γ. Here k is in the reciprocal axes of the conventional cell."], "on_the_method": {"known_error": "On compounds with a large volume per atom in our tests, it missed measured formation enthalpies by 0.06 eV per atom and volumes by 1.7% on average. Its competing phases and elements may have used any of our builds. Put on one zero, their energies agreed within 0.13 meV per atom in nine of ten, but about one magnetic run in fifty ended in another state."}}, "run_times": {"relaxation_and_ground_state": ["The learned potential PET-MAD, first guess at the structure, which DFT may not use (7 atoms): 16 s on 4 vCPUs (AMD EPYC).", "r²SCAN+rVV10 single point, 2 runs (7 atoms): 11 s (48 k-points, spin-polarised) and 16 s (180 k-points) on 4 vCPUs (AMD EPYC).", "r²SCAN+rVV10 relaxation (7 atoms, 48 k-points, 4 steps): 12 s on 4 vCPUs (AMD EPYC).", "r²SCAN+rVV10 single point with band energies (7 atoms, 48 k-points, bands at 109 k-points): 10 s on 16 vCPUs (AMD EPYC).", "r²SCAN+rVV10 single point with band energies (7 atoms, 48 k-points, bands at 21 k-points): 11 s on 4 vCPUs (AMD EPYC).", "Together these used 7.1 vCPU-minutes."]}}